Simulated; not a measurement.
{"formula": "TmPt2", "space_group": "Fd-3m", "property": "formation and cohesive energy", "units": {"formation energy": "eV per atom"}, "notes": ["The measured volume is a single paper's, mostly at room temperature, and other papers' can differ from it by 1 or 2%.", "These energies are for 0 K, without zero-point motion, and without spin–orbit coupling unless their method names it.", "The starting structure is a measured one from the Crystallography Open Database, with 6 atoms in the primitive cell.", "Our PAW files hold the 4f electrons of Tm in the core, as those of a trivalent ion, so its 4f moments and levels are left out unless a method treats that shell by name.", "Each ground state has the lowest of a few collinear magnetic orders, which needn't be the real crystal's.", "A method without structure_from relaxed the crystal itself. Its time sums all of its runs on this crystal, with any search of magnetic orders. A method with structure_from starts from that ground state, whose runs its time leaves out, and so does one with relaxed_again_from, which then relaxes the crystal by its own method. Runs on elements and free atoms, which many crystals share, are mostly left out too. Machines differ, so like runs' times can differ severalfold. K-points are counted before symmetry."], "calculated": {"learned potentials": [{"method": "MACE-MPA-0 (a learned potential that was trained on PBE), at its own relaxed structure and not DFT's", "program": "UPET 0.3.1; MACE 0.3.16; ASE 3.30", "values": {"formation energy": -1.127}, "vCPU_hours": 0.12, "longest_run": "The learned potentials MACE-MPA-0, PET-MAD, PET-OMat and PET-OMATPES, relaxation in each (1 atom): 28 s on 4 vCPUs (AMD EPYC)", "time_is_shared_with": ["PET-OMat"]}, {"method": "PET-OMat (a learned potential that was trained on PBE), at its own relaxed structure and not DFT's", "program": "UPET 0.3.1; MACE 0.3.16; ASE 3.30", "values": {"formation energy": -1.119}, "vCPU_hours": 0.12, "longest_run": "The learned potentials MACE-MPA-0, PET-MAD, PET-OMat and PET-OMATPES, relaxation in each (1 atom): 28 s on 4 vCPUs (AMD EPYC)", "time_is_shared_with": ["MACE-MPA-0"]}], "the local density approximation": [{"method": "LDA", "program": "our DFT code", "notes": ["Its PAW files were made for PBE, and in tests two programs' LDA formation energies typically differed by 0.01 eV per atom, and by 0.02 in oxides."], "values": {"formation energy": -1.145}, "volume_above_measured_percent": -2.9, "magnetic_order": "none", "vCPU_hours": 0.054, "longest_run": "Our DFT code, LDA relaxation (6 atoms, 7×7×7 k-mesh, 4 steps): 11 s on 4 vCPUs (Intel Xeon)"}], "GGAs": [{"method": "AM05", "program": "VASP 6.6.1", "values": {"formation energy": -1.105}, "volume_above_measured_percent": -1.0, "magnetic_order": "none"}, {"method": "BLYP", "program": "our DFT code", "values": {"formation energy": -1.134}, "volume_above_measured_percent": 8.8, "magnetic_order": "none", "vCPU_hours": 0.074, "longest_run": "Our DFT code, BLYP relaxation (6 atoms, 7×7×7 k-mesh, 7 steps): 24 s on 4 vCPUs (Intel Xeon)"}, {"method": "PBE", "program": "VASP 6.6.1", "values": {"formation energy": -1.105}, "volume_above_measured_percent": 3.6, "magnetic_order": "none"}, {"method": "PBE", "program": "our DFT code", "values": {"formation energy": -1.104}, "volume_above_measured_percent": 3.5, "magnetic_order": "none", "vCPU_hours": 0.072, "longest_run": "Our DFT code, PBE relaxation (6 atoms, 7×7×7 k-mesh, 7 steps): 21 s on 4 vCPUs (Intel Xeon)"}, {"method": "PBEsol", "program": "our DFT code", "values": {"formation energy": -1.122}, "volume_above_measured_percent": -0.6, "magnetic_order": "none", "vCPU_hours": 0.07, "longest_run": "Our DFT code, PBEsol relaxation (6 atoms, 7×7×7 k-mesh, 7 steps): 25 s on 4 vCPUs (Intel Xeon)"}, {"method": "PBEsol", "program": "VASP 6.6.1", "values": {"formation energy": -1.123}, "volume_above_measured_percent": -0.6, "magnetic_order": "none"}, {"method": "revPBE", "program": "our DFT code", "values": {"formation energy": -1.094}, "volume_above_measured_percent": 5.1, "magnetic_order": "none", "vCPU_hours": 0.3, "longest_run": "Our DFT code, revPBE single point (12 atoms, 216 k-points, spin-polarised, light settings): 67 s on 4 vCPUs (Intel Xeon)"}, {"method": "RPBE", "program": "our DFT code", "values": {"formation energy": -1.09}, "volume_above_measured_percent": 5.7, "magnetic_order": "none", "vCPU_hours": 0.3, "longest_run": "Our DFT code, RPBE single point (12 atoms, 216 k-points, spin-polarised, light settings): 71 s on 4 vCPUs (Intel Xeon)"}], "GGAs with dispersion forces": [{"method": "BEEF-vdW", "program": "VASP 6.6.1", "notes": ["Its formation energy is from hcp Tm (space group P6_3/mmc) and fcc Pt (space group Fm-3m, ferromagnetic in BEEF-vdW, unlike the real metal)."], "values": {"formation energy": -1.069}, "volume_above_measured_percent": 5.0, "magnetic_order": "none"}, {"method": "optB86b-vdW", "program": "VASP 6.6.1", "values": {"formation energy": -1.121}, "volume_above_measured_percent": 1.4, "magnetic_order": "none"}, {"method": "optB88-vdW", "program": "VASP 6.6.1", "values": {"formation energy": -1.134}, "volume_above_measured_percent": 3.4, "magnetic_order": "none"}, {"method": "PBE+D3", "program": "our DFT code", "values": {"formation energy": -1.091}, "volume_above_measured_percent": 0.3, "magnetic_order": "none", "vCPU_hours": 0.074, "longest_run": "Our DFT code, PBE+D3 relaxation (6 atoms, 7×7×7 k-mesh, 7 steps): 24 s on 4 vCPUs (Intel Xeon)"}, {"method": "rev-vdW-DF2", "program": "VASP 6.6.1", "values": {"formation energy": -1.12}, "volume_above_measured_percent": 1.6, "magnetic_order": "none"}, {"method": "revPBE+D3", "program": "our DFT code", "values": {"formation energy": -1.054}, "volume_above_measured_percent": -1.0, "magnetic_order": "none", "vCPU_hours": 0.071, "longest_run": "Our DFT code, revPBE+D3 relaxation (6 atoms, 7×7×7 k-mesh, 7 steps): 21 s on 4 vCPUs (Intel Xeon)"}, {"method": "rVV10", "program": "VASP 6.6.1", "values": {"formation energy": -1.065}, "volume_above_measured_percent": 6.6, "magnetic_order": "none"}, {"method": "vdW-DF-cx", "program": "VASP 6.6.1", "values": {"formation energy": -1.121}, "volume_above_measured_percent": 0.0, "magnetic_order": "none"}, {"method": "vdW-DF2", "program": "VASP 6.6.1", "values": {"formation energy": -1.081}, "volume_above_measured_percent": 12.8, "magnetic_order": "none"}, {"method": "vdW-DF3-opt2", "program": "VASP 6.6.1", "values": {"formation energy": -1.122}, "volume_above_measured_percent": 1.2, "magnetic_order": "none"}, {"method": "BEEF-vdW, with its ensemble's spread", "program": "VASP 6.6.1", "relaxed_again_from": "r²SCAN", "uncertainty_of_the_calculation": {"formation energy": 0.11}, "values": {"formation energy": -1.069}}], "meta-GGAs": [{"method": "LAK", "program": "VASP 6.6.1", "values": {"formation energy": -1.111}, "volume_above_measured_percent": 4.6, "magnetic_order": "none", "notes_on_the_results": {"notes": ["Its formation energy is from hcp Tm (space group P6_3/mmc, with weak ferromagnetic 5d moments in LAK) and fcc Pt (space group Fm-3m, ferromagnetic in LAK, unlike the real metal)."]}}, {"method": "MS2", "program": "VASP 6.6.1", "values": {"formation energy": -1.117}, "volume_above_measured_percent": -1.1, "magnetic_order": "none"}, {"method": "OFR2", "program": "VASP 6.6.1", "notes": ["In our tests this functional took one or more elements, which it isn't run on, to energies that seem too low by over 0.1 eV per atom. A compound could do the same."], "values": {"formation energy": -1.15}, "volume_above_measured_percent": -0.3, "magnetic_order": "none"}, {"method": "revTPSS", "program": "VASP 6.6.1", "notes": ["In our tests this functional took one or more elements, which it isn't run on, to energies that seem too low by over 0.1 eV per atom. A compound could do the same."], "values": {"formation energy": -1.086}, "volume_above_measured_percent": -0.3, "magnetic_order": "none"}, {"method": "r²SCAN+D3", "program": "our DFT code", "values": {"formation energy": -1.198}, "volume_above_measured_percent": -0.2, "magnetic_order": "none", "vCPU_hours": 0.23, "longest_run": "Our DFT code, r²SCAN+D3 single point (12 atoms, 256 k-points, spin-polarised, light settings): 32 s on 4 vCPUs (Intel Xeon)"}, {"method": "r²SCAN+D4", "program": "our DFT code", "values": {"formation energy": -1.191}, "volume_above_measured_percent": 0.4, "magnetic_order": "none", "vCPU_hours": 0.26, "longest_run": "Our DFT code, r²SCAN+D4 single point (12 atoms, 256 k-points, spin-polarised, light settings): 36 s on 4 vCPUs (Intel Xeon)"}, {"method": "SCAN", "program": "VASP 6.6.1", "values": {"formation energy": -1.326}, "volume_above_measured_percent": -1.7, "magnetic_order": "none", "notes_on_the_results": {"notes": ["Its formation energy is from hcp Tm (space group P6_3/mmc, with weak ferromagnetic 5d moments in SCAN) and fcc Pt (space group Fm-3m, ferromagnetic in SCAN, unlike the real metal)."]}}], "hybrid functionals": [{"method": "B3LYP", "program": "our DFT code", "values": {"formation energy": -1.262}, "volume_above_measured_percent": 5.7, "magnetic_order": "ferromagnetic, too faint to trust", "vCPU_hours": 3.2, "longest_run": "Our DFT code, B3LYP relaxation (6 atoms, 5×5×5 k-mesh, spin-polarised, 5 steps): 6.3 min on 16 vCPUs (Intel Xeon)", "notes_on_the_results": {"notes": ["Its formation energy is from hcp Tm (space group P6_3/mmc, with weak ferrimagnetic 5d moments in B3LYP) and fcc Pt (space group Fm-3m, ferromagnetic in the lowest state that our search found in B3LYP, unlike the real metal)."]}}, {"method": "HSE06", "program": "our DFT code", "values": {"formation energy": -1.219}, "volume_above_measured_percent": 1.1, "magnetic_order": "ferromagnetic, too faint to trust", "vCPU_hours": 2.4, "longest_run": "Our DFT code, HSE06 relaxation (6 atoms, 5×5×5 k-mesh, spin-polarised, 4 steps): 2.6 min on 16 vCPUs (Intel Xeon)", "notes_on_the_results": {"notes": ["Its formation energy is from hcp Tm (space group P6_3/mmc, with weak ferromagnetic 5d moments in HSE06) and fcc Pt (space group Fm-3m, ferromagnetic in the lowest state that our search found in HSE06, unlike the real metal; the moments lower it by about 40 meV per atom)."]}}, {"method": "HSEsol", "program": "our DFT code", "values": {"formation energy": -1.244}, "volume_above_measured_percent": -1.5, "magnetic_order": "none", "vCPU_hours": 3.4, "longest_run": "Our DFT code, HSEsol relaxation (6 atoms, 5×5×5 k-mesh, spin-polarised, 5 steps): 4.5 min on 16 vCPUs (Intel Xeon)", "notes_on_the_results": {"notes": ["Its formation energy is from hcp Tm (space group P6_3/mmc, with weak ferromagnetic 5d moments in HSEsol) and fcc Pt (space group Fm-3m, ferromagnetic in the lowest state that our search found in HSEsol, unlike the real metal)."]}}, {"method": "PBE0", "program": "our DFT code", "values": {"formation energy": -1.23}, "volume_above_measured_percent": 1.3, "magnetic_order": "ferromagnetic, too faint to trust", "vCPU_hours": 2.5, "longest_run": "Our DFT code, PBE0 relaxation (6 atoms, 5×5×5 k-mesh, spin-polarised, 4 steps): 3.1 min on 16 vCPUs (Intel Xeon)", "notes_on_the_results": {"notes": ["Its formation energy is from hcp Tm (space group P6_3/mmc, with weak ferromagnetic 5d moments in PBE0) and fcc Pt (space group Fm-3m, ferromagnetic in the lowest state that our search found in PBE0, unlike the real metal)."]}}, {"method": "r²SCANh", "program": "our DFT code", "values": {"formation energy": -1.245}, "volume_above_measured_percent": 0.3, "magnetic_order": "none", "vCPU_hours": 1.0, "longest_run": "Our DFT code, r²SCANh relaxation (6 atoms, 5×5×5 k-mesh, 4 steps): 70 s on 16 vCPUs (Intel Xeon)", "notes_on_the_results": {"notes": ["Its formation energy is from hcp Tm (space group P6_3/mmc, with weak ferromagnetic 5d moments in r²SCANh) and fcc Pt (space group Fm-3m, ferromagnetic in the lowest state that our search found in r²SCANh, unlike the real metal)."]}}, {"method": "HSE06, corrected for spin–orbit coupling", "program": "our DFT code", "structure_from": "HSE06", "spin_orbit_shift_from": {"formation energy": "r²SCAN+SOC in VASP"}, "values": {"formation energy": -1.192}, "notes_on_the_results": {"notes": ["Its formation energy is from hcp Tm (space group P6_3/mmc, with weak ferromagnetic 5d moments in HSE06) and fcc Pt (space group Fm-3m, ferromagnetic in the lowest state that our search found in HSE06, unlike the real metal; the moments lower it by about 40 meV per atom)."]}}], "the RPA": [{"method": "RPA", "program": "VASP 6.6.1", "structure_from": "r²SCAN", "uncertainty_of_the_calculation": {"formation energy": 0.06}, "notes": ["The RPA's orbitals, r²SCAN's and not PBEsol's, were chosen here partly because they matched measured energies and volumes slightly better, in tests that may have included this crystal."], "values": {"formation energy": -1.13}}]}, "without_a_value": [{"methods": ["HSE06 in VASP"], "why": "Our set-up doesn't run it."}, {"methods": ["r²SCAN in ABINIT"], "why": "Our set-up doesn't run it."}, {"methods": ["r²SCAN-L in VASP"], "why": "Our set-up doesn't run it."}, {"methods": ["AFQMC on cohesion, on r²SCAN in our DFT code"], "why": "Our set-up doesn't run it: AFQMC isn't set up for Tm, for want of an atomic dataset with which its Hartree–Fock and RPA parts are known to be sound."}, {"methods": ["diffusion Monte Carlo on cohesion, on r²SCAN in our DFT code"], "why": "Our set-up doesn't run it: This tool has no energy for a free atom of Tm."}]}